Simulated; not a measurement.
{"formula": "RbAgSe3", "space_group": "C2/c", "property": "refractive index and optical absorption", "method": {"name": "r²SCAN+rVV10 by independent particles, moved to HSE06's gap, without excitons, local fields, phonons or spin–orbit coupling", "program": "dft", "known_error": "In our tests on 54 crystals with direct gaps over 1.2 eV, it missed the refractive index measured below the gap by 3% on average, while Abbe numbers were about a quarter too high, and absorption near the edge was often only half the measured."}, "notes": ["Local fields, which are strong in a molecule or a molecular ion, would lower the index most along its bonds, and can halve the birefringence.", "The onsets share the error of HSE06's gap. In our tests on 80 compounds of Cu or Ag, HSE06 missed the measured gap by 0.35 eV on average, and was usually too narrow.", "Coordinates of k are in the reciprocal axes of the conventional cell.", "The remaining notes are on the crystal's structure and ground state.", "r²SCAN+rVV10 puts Cu's and Ag's filled d levels too high, so such a compound's gap is typically 0.6 to 1.1 eV too narrow, and can close."], "values": {"refractive_index_at_long_wavelengths": 2.8, "electronic_permittivity": 7.83, "refractive_index_at_589_nm": 3.32, "refractive_index_at_589_nm_by_polarisation": {"at 31° from c": 2.42, "along b": 2.98, "at 46° from a": 4.3}, "birefringence_at_long_wavelengths": 1.05, "birefringence_at_589_nm": 1.88, "abbe_number": null, "onset_of_direct_absorption_at_1_per_μm_eV": 1.71, "onset_above_band_gap_eV": 0.57, "onset_of_direct_absorption_at_10_per_μm_eV": 1.84, "direct_absorption_at_589_nm_per_μm": 11, "efficiency_of_an_ideal_solar_cell_0.5_μm_thick_by_direct_absorption_percent": 17.1}, "structure": {"cell": {"a": 6.541, "b": 11.874, "c": 7.79, "beta": 105.54}, "sites": [["Rb", "4e", 0, 0.1668, 0.25], ["Ag", "4e", 0, 0.4568, 0.25], ["Se", "4e", 0, 0.8032, 0.25], ["Se", "8f", 0.2414, 0.4237, 0.0554]], "relaxed_in": "r²SCAN+rVV10", "starting_structure": "a calculated one from the Alexandria database"}, "ground_state": {"method": "r²SCAN+rVV10", "program": "dft", "energy_above_hull_meV_per_atom": 37, "magnetic_order": "none"}, "notes_on_the_results": {"notes": ["Every transition is moved up by 0.53 eV, which makes the least direct gap 1.68 eV, as in HSE06. The band gap in HSE06 is 1.14 eV, and without phonons nothing is absorbed between the two.", "The transition across r²SCAN+rVV10's least direct gap, at a point near k = (0.34, 1, −0.38), is weak: its Kane energy 2|p|²/m is 0.41 eV, as a mean over polarisations. The first transition at that point whose mean Kane energy is 1 eV or more lies 0.95 eV higher.", "Some polarisation reaches 1 per μm at 1.68 eV, and at 1.78 eV all of them do, a spread of 0.10 eV. The first polarisation lies along b and the last at 18° from c, 90° apart.", "Up to 9 eV, the mean ε₂, smoothed by 0.1 eV, has peaks of 10 at 3.2 eV and 5.8 at 7.0 eV.", "Light of 589 nm lies above the direct gap, so the index there is the real part of a complex one, which we haven't tested and which can change fast with the wavelength. The mean index doesn't rise from 656 nm to 486, where it is 3.51 and 3.35, so it has no Abbe number.", "Sunlight (AM1.5G) offers 42.7 mA/cm² above the band gap of 1.14 eV, of which a film 500 nm thick on a mirror, with no reflection at its front, absorbs 22.2 by direct transitions. With only the radiative loss of a perfect absorber with that gap, a film's efficiency would be 17.1%. With so indirect a gap a real film also absorbs with a phonon's help, as silicon does, and could be far more efficient."]}, "run_times": {"this_property": ["HSE06 single point with band energies (10 atoms, 4×4×4 k-mesh, bands at 6 k-points): 38 s on 16 vCPUs (AMD EPYC).", "HSE06 single point (10 atoms, 4×4×4 k-mesh): 39 s on 16 vCPUs (Intel Xeon).", "r²SCAN+rVV10 single point with independent-particle optics (10 atoms, 108 k-points, 128 bands, k·p interpolation between the k-points): 66 s on 4 vCPUs (AMD EPYC).", "r²SCAN+rVV10 single point with independent-particle optics (10 atoms, 108 k-points, 1 k-point for the optics, 17 empty bands): 45 s on 4 vCPUs (AMD EPYC).", "Together these used 28 vCPU-minutes."]}}